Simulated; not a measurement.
{"formula": "Nb4GaSnC2", "space_group": "P-6m2", "property": "phonon-limited electrical resistivity", "method": {"name": "Harmonic phonons and their coupling to the electrons by linear response in PBEsol, with spin–orbit coupling, and then the Boltzmann equation, whose result our own script scales to the converged plasma energy", "program": "dft", "known_error": "In our tests on 16 heavy metals it gave 0.6 to 1.3 times the measured resistivities, and typically 0.85 times."}, "notes": ["The mesh of phonons stands for a supercell 13 Å wide. The electrons' smearing of 0.4 eV, with which the phonons were calculated, can hide a weak charge-density wave. For the sums over the Fermi surface, the phonons and their coupling were interpolated onto a much denser mesh.", "The resistivity that is given without an axis is the inverse of the conductivity's mean over directions, the mean free path is a mean too, and the plasma energy a root mean square.", "The wire is a square one along the best of three directions at right angles, whose walls scatter every electron diffusely. Wires in other directions may differ: in our two tests on cubic metals, they gave up to 7% more in NiAl, and about twice as much in ReO₃.", "In our tests on 19 superconductors, which were without spin–orbit coupling, λ in PBEsol missed the value inferred from experiment by a factor of 1.4 on average.", "It's in PBEsol since we don't run r²SCAN's linear response with spin–orbit coupling."], "caution": "Some of these results are doubtful; see the notes after them.", "structure": {"cell": {"a": 3.198, "c": 13.68}, "sites": [["Nb", "2g", 0, 0, 0.3294], ["Nb", "2h", "1/3", "2/3", 0.1561], ["Ga", "1a", 0, 0, 0], ["Sn", "1d", "1/3", "2/3", 0.5], ["C", "2i", "2/3", "1/3", 0.2426]], "relaxed_in": "r²SCAN", "starting_structure": "a calculated one from the Open Quantum Materials Database"}, "values": {"resistivity_300K_microohm_cm": 23, "resistivity_by_axis_300K_microohm_cm": {"a": 17, "c": 76}, "resistivity_rise_300K_percent_per_K": 0.4, "resistivity_77K_microohm_cm": 2.8, "resistivity_of_8nm_wire_along_best_of_three_axes_300K_microohm_cm": 25, "current_weighted_mean_free_path_300K_nm": 6.0, "drude_lifetime_300K_fs": 9.7, "electronic_thermal_conductivity_by_wiedemann_franz_300K_W_per_m_K": 32, "plasma_energy_eV": 4.7, "plasma_energy_by_axis_eV": {"a": 5.5, "c": 2.5}, "root_mean_square_fermi_speed_1e6_m_per_s": 0.52, "states_of_both_spins_at_fermi_level_per_eV_per_atom": 0.46, "electron_phonon_coupling_lambda": 0.48, "transport_electron_phonon_coupling": 0.5, "phonon_energy_below_which_half_of_the_transport_coupling_lies_meV": 22, "phonon_energy_below_which_half_of_the_resistivity_at_77K_lies_meV": 18}, "ground_state": {"method": "r²SCAN", "program": "dft", "energy_above_hull_meV_per_atom": 9, "magnetic_order": "none"}, "notes_on_the_results": {"notes": ["The values aren't for the structure given, but for the one to which it relaxes again in PBEsol without spin–orbit coupling, where its volume is 2.1% smaller.", "In μΩ cm, the resistivity is 1207 times the transport coupling, λ_tr, over the square of the plasma energy in eV, times 0.88 for how fully 300 K excites the phonons, and times 0.96 for the rest: the current favours the states that scatter least, and the bands change within kT of the Fermi level. The rise with temperature and the value at 77 K are by Ziman's formula, which at 77 K lay 10 to 80% above the full Boltzmann equation in our tests.", "The mean free path isn't scaled to the converged plasma energy, and its convergence with the mesh for the Fermi surface wasn't checked. With an eighth of the points on the mesh for the Fermi surface, the resistivity comes out within 1%, and the wire's differs by under 1%. The full mesh's density of states is within 3% of the converged one. The phonons' own mesh wasn't refined. At q = (0, 0, 0.5) and q = (0.5, 0, 0.5) in the reciprocal axes of the cell that is given, where a distortion would double the primitive cell, the phonons are merely interpolated, so an instability there could be missed."]}, "run_times": {"this_property": ["PBEsol single point, 2 runs (8 atoms): 6 s (98 k-points) and 17 s (1,024 k-points) on 4 vCPUs (Intel Xeon).", "PBEsol relaxation, 2 runs (8 atoms, 5 steps): 15 s (432 k-points) and 22 s (1,024 k-points) on 4 vCPUs (Intel Xeon).", "PBEsol+SOC DFPT electron–phonon coupling with its ground state, Boltzmann resistivity and Eliashberg equations (8 atoms, 432 k-points, 16-point q-mesh, 8,192-point fine k- and q-mesh): 56 min on 60 vCPUs (Intel Xeon).", "Together these used 56 vCPU-hours."]}}